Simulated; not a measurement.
{"formula": "ScNiGa2", "space_group": "Cmcm", "property": "pair of antisites", "of": {"defect": "Ga and Ni on each other's sites", "charge": 0}, "method": {"name": "r²SCAN supercell, relaxed in a fixed cell", "program": "dft", "known_error": "It wasn't checked against measurement; in our tests larger cells changed it by up to 0.52 eV, and may change it by more where the two atoms aren't neighbours or leave their sites."}, "notes": ["Two nearby atoms of unlike elements, from among Ga, Ni and Sc, were exchanged in a supercell of 48 atoms that repeats every 9.5 Å, and all atoms were relaxed in the fixed cell."], "structure": {"cell": {"a": 4.007, "b": 9.518, "c": 6.415}, "sites": [["Sc", "4c", 0, 0.0749, 0.25], ["Ni", "4c", 0, 0.7931, 0.25], ["Ga", "8f", 0, 0.3619, 0.0504]], "relaxed_in": "r²SCAN", "starting_structure": "a measured one from the Crystallography Open Database"}, "values": {"energy_to_exchange_two_nearby_atoms_eV": 1.24}, "ground_state": {"method": "r²SCAN", "program": "dft", "energy_above_hull_meV_per_atom": 0, "magnetic_order": "none"}, "notes_on_the_results": {"notes": ["The cheapest pair that stays exchanged is Ga–Ni (2.43 Å), whose exchange takes 1.24 eV.", "The mean distance to the atoms that were nearest to each site goes from 2.53 to 2.49 Å with Ni on Ga's site (2 Ni and 3 Ga) and from 2.49 to 2.61 Å with Ga on Ni's site (1 Sc, 1 Ni and 5 Ga, which end at 2.44 to 2.81 Å).", "A learned potential (PET-OMat) gave DFT its first guesses, and found no other low minimum by pushing the atoms around this pair, leaving aside any in which it goes back. Also relaxed: Ga–Ni (2.47 Å), 0.04 eV higher. Ni–Sc (2.89 Å) doesn't count, since on relaxing one of the two atoms goes back to its own site. Further pairs were relaxed only with that potential, which puts Ga–Sc (2.84 Å), Ga–Sc (3.02 Å), Ga–Sc (3.12 Å) and Ni–Sc (2.68 Å) higher, though it can misrank them."]}, "run_times": {"this_property": ["The learned potential PET-OMat, relaxations of a supercell with an antisite pair (48 atoms, 7 defect positions): 36 s on 16 vCPUs (AMD EPYC).", "r²SCAN relaxation in a fixed cell, 4 runs (48 atoms, 3×3×3 k-mesh): from 42 s (4 steps) to 2.5 min (17 steps) on 16 vCPUs (AMD EPYC), summing to 4.9 min.", "r²SCAN single point, 8 runs (48 atoms): from 77 s (3×3×3 k-mesh, spin-polarised) to 4.3 min (6×6×6 k-mesh) on 16 vCPUs, summing to 17 min.", "r²SCAN single point, 2 runs (8 atoms): 12 s (162 k-points) and 19 s (1,296 k-points) on 4 vCPUs.", "Together these used 6.1 vCPU-hours.", "Its runs, timed or not, include those on the perfect crystal."]}}